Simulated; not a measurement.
{"formula": "As2Te3", "space_group": "C2/m", "property": "relaxed structure and ground state", "method": {"name": "BEEF-vdW", "program": "VASP 6.6.1", "in_general": "The crystal is relaxed with density functional theory in VASP, a plane-wave PAW code, using BEEF-vdW, a nonlocal van der Waals functional that was trained on molecules, solids and surfaces, with spin. DFT starts from a learned potential's guess (PET-MAD or PET-OMat) where that lies near the starting structure, and from the starting structure too where the guess goes far. A few collinear magnetic orders are tried wherever a moment survives, and the relaxation keeps the starting symmetry unless such an order lowers it. All this is at 0 K, for perfectly ordered crystals, without zero-point energy, spin–orbit coupling or a Hubbard U. VASP gives the energies, forces and stresses, and our own optimiser moves the atoms and the cell, with the stress corrected for the finite cutoff.", "caveats": ["Spin–orbit coupling, which is left out, may narrow or close this gap. In our tests on 257 tellurides, pooled over methods from PBE and r²SCAN to hybrids and G₀W₀, it took 0.2 eV off the gap in the median, and up to 0.6."]}, "structure": {"cell": {"a": 15.073, "b": 4.085, "c": 10.35, "beta": 94.97}, "sites": [["As", "4i", 0.12, 0, 0.4316], ["As", "4i", 0.2934, 0, 0.8605], ["Te", "4i", 0.1308, 0, 0.9685], ["Te", "4i", 0.2779, 0, 0.3325], ["Te", "4i", 0.4624, 0, 0.7141]], "relaxed_in": "BEEF-vdW", "starting_structure": "a measured one from the Crystallography Open Database", "before_relaxation": {"space_group": "C2/m", "cell": {"a": 14.337, "b": 4.015, "c": 9.887, "beta": 95.06}, "sites": [["As", "4i", 0.1129, 0, 0.4404], ["As", "4i", 0.299, 0, 0.8592], ["Te", "4i", 0.1253, 0, 0.9637], ["Te", "4i", 0.278, 0, 0.3406], ["Te", "4i", 0.4711, 0, 0.7116]]}}, "values": {"volume_Å3_per_atom": 31.74, "density_g_per_cm3": 5.57, "formation_energy_eV_per_atom": 0.01, "band_gap_eV": 0.45, "least_direct_gap_eV": 0.53, "magnetic_order": "none"}, "measured": ["Measured at 300 K: a = 14.337 Å, b = 4.015 Å, c = 9.887 Å and β = 95.06° (Morin et al., Inorganic Chemistry 54, 9936, 2015; COD 9017478). The relaxed volume is 12.0% larger. In the measured cell, the relaxed fractional coordinates put every atom within 0.14 Å of its measured place."], "notes_on_the_results": {"notes": ["Relaxed As₂Te₃: space group C2/m, 10 atoms in the primitive cell, 31.74 Å³ per atom, 5.57 g/cm³", "Neighbours: As1 has 3 Te (1 at 2.67 and 2 at 2.77 Å). As2 has 6 Te at 2.78 to 3.08 Å. Te1 has 3 As (1 at 2.78 and 2 at 2.87 Å). Te2 has 3 As (1 at 2.67 and 2 at 2.99 Å). Te3 has 3 As (2 at 2.77 and 1 at 3.08 Å).", "The strongest bonds, judged by their lengths, form chains, and the shortest contact between those is As–Te at 3.44 Å.", "DFT ends in this structure both from the starting structure and from a learned potential's guess.", "Formation energy: 0.010 eV per atom, from grey As (space group R-3m) and trigonal Te (space group P3_121).", "Magnetism: no moments survive from a start with parallel spins.", "Band gap (BEEF-vdW): 0.45 eV, indirect, from a point near k = (0.17, 0.17, 0.12) to a point near k = (0.03, 0, 0.29). At their nearest, the two edges' k-points lie 0.28 Å⁻¹ apart. The least direct gap is 0.53 eV, at a point near k = (0.03, 0, 0.29). Spin–orbit coupling, which is left out, may narrow or close this gap. In our tests on 257 tellurides, pooled over methods from PBE and r²SCAN to hybrids and G₀W₀, it took 0.2 eV off the gap in the median, and up to 0.6. Here k is in the reciprocal axes of the conventional cell."]}, "run_times": {"this_calculation": ["VASP, BEEF-vdW single point, 2 runs (10 atoms, 25 k-points, spin-polarised, light settings): 49 to 69 s each on 16 vCPUs (AMD EPYC).", "The learned potential PET-OMat, finite-difference Hessian to precondition DFT's relaxation, 5 runs (10 atoms): 7 to 9 s each on 4 vCPUs, summing to 40 s.", "VASP, BEEF-vdW relaxation, 5 runs (10 atoms): from 2.6 min (25 k-points, 3 steps) to 7.0 min (36 k-points, 6 steps) on 16 vCPUs, summing to 26 min.", "VASP, BEEF-vdW single point with band energies (10 atoms, 80 k-points, bands at 212 k-points): 7.0 min on 16 vCPUs (AMD EPYC).", "Together these used 9.5 vCPU-hours."]}}